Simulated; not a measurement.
{"formula": "Mn2VO5", "space_group": "C2/c", "property": "electric field gradients and quadrupole couplings", "method": {"name": "r²SCAN+U (U = 1.7 eV on Mn and 1 eV on V)", "program": "dft", "known_error": "In our tests on 74 crystals, none a known magnet or with a U, 83 quadrupole couplings lay typically 10% from the measured ones, but small ones can be far off, and in four salts with nearly degenerate d orbitals Fe's Mössbauer splittings were mostly 1.6 to 3 times too large."}, "notes": ["The gradients are for atoms at rest. Vzz is the tensor's principal value of largest size. A coupling is the size of eQVzz/h, for the isotope's tabulated quadrupole moment Q (Stone, IAEA, INDC(NDS)-0833, 2021). A site's number counts its element's sites in the structure's order.", "The gradients are those of the magnetic state, whose order, uneven filling of the orbitals or slight distortion can give a site a gradient or an asymmetry that the structure's symmetry forbids. Where it makes a site's atoms differ, the largest is given. An NQR line leaves out the hyperfine field of that order, which would split it.", "The remaining notes are on the crystal's structure and ground state.", "In our tests on oxides, the gap in r²SCAN with a U missed measured ones by 0.5 eV on average, and was about as often too wide as too narrow.", "r²SCAN+U can choose the wrong magnetic order, or give one to a crystal that really has none."], "caution": "Some of these results are doubtful; see the notes after them.", "structure": {"cell": {"a": 7.706, "b": 8.265, "c": 7.169, "beta": 120.38}, "sites": [["Mn", "4a", 0, 0, 0], ["Mn", "4c", 0.25, 0.25, 0], ["V", "4e", 0, 0.3857, 0.25], ["O", "4e", 0, 0.9052, 0.25], ["O", "8f", 0.0181, 0.2627, 0.072], ["O", "8f", 0.2086, 0.4884, 0.8657]], "relaxed_in": "r²SCAN+U (U = 1.7 eV on Mn and 1 eV on V)", "starting_structure": "a calculated one from the Alexandria database"}, "values": {"sites": {"Mn1": {"Vzz_1e21_V_per_m2": 1.72, "asymmetry": 0.91, "isotope": "55Mn", "quadrupole_coupling_size_MHz": 13.7, "highest_NQR_line_MHz": 3.69}, "Mn2": {"Vzz_1e21_V_per_m2": 3.74, "asymmetry": 0.67, "isotope": "55Mn", "quadrupole_coupling_size_MHz": 29.9, "highest_NQR_line_MHz": 8.35}, "V": {"Vzz_1e21_V_per_m2": 2.47, "asymmetry": 0.27, "Vzz_axis": "at 65° to its shortest bond (to O)", "isotope": "51V", "quadrupole_coupling_size_MHz": 3.1, "highest_NQR_line_MHz": 0.66}, "O1": {"Vzz_1e21_V_per_m2": 6.24, "asymmetry": 0.85, "isotope": "17O", "quadrupole_coupling_size_MHz": 3.86, "highest_NQR_line_MHz": 1.05}, "O2": {"Vzz_1e21_V_per_m2": 2.57, "asymmetry": 0.94, "isotope": "17O", "quadrupole_coupling_size_MHz": 1.59, "highest_NQR_line_MHz": 0.425}, "O3": {"Vzz_1e21_V_per_m2": -4.67, "asymmetry": 0.84, "isotope": "17O", "quadrupole_coupling_size_MHz": 2.89, "highest_NQR_line_MHz": 0.785}}}, "ground_state": {"method": "r²SCAN+U", "program": "dft", "energy_above_hull_meV_per_atom": 35, "magnetic_order": "antiferromagnetic"}, "notes_on_the_results": {"notes": ["By Löwdin's projections, V's d orbitals hold 3.23 electrons, and dxy + dx²−y² − (dxz + dyz)/2 − dz² is +0.04, with z along the axis of Vzz. These counts move charge from anions to cations, so they compare only between sites with like neighbours, and to about 0.03 electron. A positive imbalance makes Vzz more positive, but uneven p orbitals, which aren't counted, often outweigh it.", "Where the asymmetry is near 1, Vzz's sign and axis say little.", "The remaining notes are on the crystal's structure and ground state.", "The electrons with a U may settle in several states, and this is the lowest that a search found in this cell."]}, "run_times": {"this_property": ["r²SCAN+U single point with electric field gradients (16 atoms, 180 k-points, spin-polarised): 28 s on 16 vCPUs (AMD EPYC).", "r²SCAN+U single point (16 atoms, 180 k-points, spin-polarised): 50 s on 16 vCPUs (AMD EPYC).", "Together these used 21 vCPU-minutes."]}}